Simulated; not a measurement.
{"formula": "CrTe2", "space_group": "P-3m1", "property": "the elastic constants, and the bulk, shear and Young's moduli, in a hybrid", "method": {"name": "small strains in a hybrid, starting from the crystal as relaxed in PBE0", "program": "dft", "run_in": "PBE0", "in_general": "The crystal is strained slightly along each independent direction, in the hybrid that relaxed it and its own magnetic order. Each cell's atoms are relaxed on a coarse k-mesh, and r²SCAN's change of stress on a fine one corrects for that, except in a magnetic or correlated insulator, or where a strain nearly closes r²SCAN's gap. The moduli are Hill's means at 0 K. The DFT code relaxes the crystal and each strained cell's atoms, and gives the stresses. Our own scripts combine them and fit the constants.", "caveats": ["Those differ slightly, which adds to the error of any difference between the runs, and can by itself fail a check."]}, "caution": "Some of these results are doubtful; see the notes after them.", "structure": {"cell": {"a": 3.876, "c": 6.09}, "sites": [["Cr", "1a", 0, 0, 0], ["Te", "2d", "1/3", "2/3", 0.2518]], "relaxed_in": "PBE0", "starting_structure": "a calculated one from the Materials Project"}, "values": {"bulk_modulus_in_GPa": 35, "shear_modulus_in_GPa": null, "Young's_modulus_in_GPa": null}, "notes_on_the_results": {"notes": ["There are no reliable elastic constants in PBE0. The stiffness against some strain depends too strongly on the k-mesh. With 144 k-points on the coarse mesh in place of 98, the bulk and shear moduli are 35.2 and 12.2 GPa, and single strains' stiffnesses move by up to 63%.", "A linear fit to the stresses all the same gives, in GPa, C₁₁ = 60.9, C₁₂ = 21.1, C₁₃ = 29.5, C₃₃ = 38.2, C₄₄ = 8.2, C₁₄ = −2.9 (atoms relaxed under strains of about 2%, x along a and y in the plane of a and b). Hill's mean of those gives a bulk modulus of 35.0 GPa and a shear modulus of 11.2 GPa. These numbers may be far off, and don't count as results.", "Of them, the bulk modulus does hold on both meshes."], "on_the_method": {"caveats": ["There are no reliable elastic constants in PBE0. The stiffness against some strain depends too strongly on the k-mesh. With 144 k-points on the coarse mesh in place of 98, the bulk and shear moduli are 35.2 and 12.2 GPa, and single strains' stiffnesses move by up to 63%."]}}, "run_times": {"this_calculation": ["r²SCAN relaxation in a fixed cell for the elastic constants, 5 runs (6 atoms, 1,944 k-points, spin-polarised): from 58 s (3 steps) to 3.6 min (5 steps) on 16 vCPUs (AMD EPYC), summing to 13 min.", "PBE0 relaxation in a fixed cell for the elastic constants, 5 runs (6 atoms, 98 k-points, spin-polarised, 3 steps): 1.9 to 4.0 min each on 16 vCPUs (AMD EPYC), summing to 16 min.", "r²SCAN single point for the elastic constants, 9 runs (6 atoms, spin-polarised): from 9 s (98 k-points) to 16 s (144 k-points) on 4 vCPUs (Intel Xeon), summing to 2.0 min.", "r²SCAN single point for the elastic constants, 5 runs (6 atoms, 1,944 k-points, spin-polarised): 22 to 65 s each on 16 vCPUs, summing to 4.0 min.", "PBE0 single point for the elastic constants, 4 runs (6 atoms, 144 k-points, spin-polarised): 2.6 to 4.8 min each on 16 vCPUs, summing to 16 min.", "Together these used 13 vCPU-hours."]}}